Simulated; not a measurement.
{"formula": "CaCo9Si4", "space_group": "I4/mcm", "property": "Bader charges", "method": {"name": "r²SCAN, with Bader's analysis of the density", "program": "our DFT code", "known_error": "In our tests on over 100 crystals, our DFT code's and VASP's mean charges of an element differed by 0.01 e in the median, and by about 0.3 e at most, in perchlorates, where our DFT code's match a calculation with all the electrons."}, "notes": ["Sites are numbered by element in the order of the structure's list, and are given only where an element's atoms differ by 0.05 e or more.", "A Bader charge is not an oxidation state: in a salt it's usually smaller, and in an alloy it also counts how the atoms share the space.", "Our own script averages the atoms' charges, and gives any maximum of the density on a bond between two like atoms of a non-metal or metalloid to those atoms.", "Electrons between the atoms, as in an electride, count as an atom's unless the density has a maximum there.", "The remaining notes are on the crystal's structure and ground state.", "r²SCAN puts the magnetic metals Cr, Fe and Co too low in energy beside many of their compounds, so one that has been made can seem unstable, most of all where that element is among its competing phases.", "r²SCAN can give a metal moments that are too large, or that the real one lacks, and can choose the wrong order."], "values": {"mean_charges_e": {"Ca": 1.42, "Co": -0.24, "Si": 0.19}, "charges_of_unlike_sites_e": {"Co1": -0.41, "Co2": -0.12, "Co3": -0.33}, "mean_basin_volumes_Å3": {"Ca": 12.3, "Co": 11.9, "Si": 12.5}}, "structure": {"cell": {"a": 7.643, "c": 11.574}, "sites": [["Ca", "4a", 0, 0, 0.25], ["Co", "4d", 0, 0.5, 0], ["Co", "16k", 0.0688, 0.1962, 0], ["Co", "16l", 0.1296, 0.6296, 0.3199], ["Si", "16l", 0.1667, 0.6667, 0.1251]], "relaxed_in": "r²SCAN", "starting_structure": "a calculated one from the Alexandria database"}, "ground_state": {"method": "r²SCAN", "program": "our DFT code", "energy_above_hull_meV_per_atom": 10, "magnetic_order": "ferromagnetic"}, "run_times": {"this_property": ["Our DFT code, r²SCAN single point with Bader charges (28 atoms, 400 k-points, spin-polarised): 2.3 min on 16 vCPUs (Intel Xeon)."]}}